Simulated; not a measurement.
{"formula": "CaMgB2O5", "space_group": "P2_1/c", "property": "band gap", "method": {"name": "HSE06, without phonons or spin–orbit coupling, but for the values that name the coupling", "program": "dft"}, "structure": {"cell": {"a": 12.314, "b": 11.057, "c": 5.485, "beta": 101.57}, "sites": [["Ca", "4e", 0.0904, 0.127, 0.1541], ["Ca", "4e", 0.4067, 0.6185, 0.3708], ["Mg", "4e", 0.2376, 0.6277, 0.748], ["Mg", "4e", 0.2638, 0.1275, 0.7539], ["B", "4e", 0.011, 0.6199, 0.8525], ["B", "4e", 0.174, 0.6246, 0.2019], ["B", "4e", 0.3271, 0.1171, 0.2894], ["B", "4e", 0.4909, 0.1243, 0.6267], ["O", "4e", 0.0582, 0.6287, 0.1098], ["O", "4e", 0.07, 0.5827, 0.6836], ["O", "4e", 0.0957, 0.1578, 0.7143], ["O", "4e", 0.2186, 0.6984, 0.394], ["O", "4e", 0.2394, 0.5495, 0.0966], ["O", "4e", 0.2689, 0.1964, 0.4038], ["O", "4e", 0.2741, 0.0442, 0.1017], ["O", "4e", 0.4044, 0.6684, 0.8157], ["O", "4e", 0.4328, 0.094, 0.8032], ["O", "4e", 0.4428, 0.1106, 0.37]], "relaxed_in": "r²SCAN", "starting_structure": "a measured one from the Crystallography Open Database"}, "values": {"band_gap_eV": 7.36, "gap_type": "direct", "valence_top_at": "Γ", "conduction_bottom_at": "Γ", "least_direct_gap_eV": 7.36, "band_gap_with_spin_orbit_eV": 7.36}, "ground_state": {"method": "r²SCAN", "program": "dft", "energy_above_hull_meV_per_atom": 0, "band_gap_eV": 6.25, "magnetic_order": "none"}, "notes_on_the_results": {"notes": ["Spin–orbit coupling doesn't change the gap in r²SCAN on this structure, and so is taken not to change HSE06's."], "on_the_method": {"known_error": "In our tests on 19 crystals other than halides to which it gave over 6 eV, HSE06 missed the measured gap, mostly an edge of absorption, by 0.65 eV on average, and was usually too narrow."}}, "run_times": {"this_property": ["HSE06 single point with band energies (72 atoms, 8 k-points, bands at 4 k-points): 57 s on 32 vCPUs (AMD EPYC).", "r²SCAN+SOC single point with band energies (72 atoms, 16 k-points, with a search for the band edges over many further k-points): 77 s on 16 vCPUs (AMD EPYC).", "Together these used 51 vCPU-minutes.", "Of these, the runs added for a study of the band edges with spin–orbit coupling (methods run: r²SCAN+SOC) used 21 vCPU-minutes.", "A calculation may also rest on runs that weren't added for it."]}}